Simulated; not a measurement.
{"formula": "Mg2Ni(SeO3)2Cl2", "space_group": "C2/m", "property": "magnetic ground state among collinear orders", "method": {"name": "r²SCAN+U (U = 2.4 eV on Ni)", "program": "dft", "known_error": "On oxides and halides with a U in our tests, it told rightly whether a magnet has a net moment or is an antiferromagnet in 158 of 184, missed measured ordered moments by 0.3 μB on average, and gave an order to 10 of 11 that really have none. Its competing phases and elements may have used any of our builds. Put on one zero, their energies agreed within 0.13 meV per atom in nine of ten, but about one magnetic run in fifty ended in another state."}, "notes": ["The moments are spins alone, and a site's is that within a sphere whose radius is about 0.4 of its atom's shortest bond.", "In our tests on oxides of divalent Mn or Ni, the gap in r²SCAN with a U was mostly too narrow, by up to 1.8 eV."], "caution": "Some of these results are doubtful; see the notes after them.", "structure": {"cell": {"a": 9.324, "b": 6.471, "c": 7.181, "beta": 117.22}, "sites": [["Mg", "4i", 0.4671, 0, 0.2018], ["Ni", "2a", 0, 0, 0], ["Se", "4i", 0.1437, 0, 0.7279], ["Cl", "4i", 0.2906, 0, 0.3746], ["O", "4i", 0.3459, 0, 0.8759], ["O", "8j", 0.076, 0.1879, 0.8382]], "relaxed_in": "r²SCAN+U (U = 2.4 eV on Ni)", "starting_structure": "a calculated one from the Open Quantum Materials Database"}, "values": {"magnetic_order": "antiferromagnetic", "kind_of_order_is_decided_in_this_method": false, "net_moment_μB_per_formula_unit": 0.0, "site_moments_μB": {"Ni": [1.69, -1.69]}, "list_of_orders": [{"order": "the ground state's order (spins opposed in none of the Ni–Ni pairs at 5.67 Å and all at 7.18 Å)", "energy_meV_per_magnetic_atom": -0.3}, {"order": "spins opposed in half of the Ni–Ni pairs at 5.67 Å and none at 7.18 Å", "energy_meV_per_magnetic_atom": -0.2}, {"order": "spins opposed in all of the Ni–Ni pairs at 5.67 Å and all at 7.18 Å", "energy_meV_per_magnetic_atom": 0.0}, {"order": "parallel spins", "energy_meV_per_magnetic_atom": 0}]}, "ground_state": {"method": "r²SCAN+U", "program": "dft", "energy_above_hull_meV_per_atom": 59}, "notes_on_the_results": {"notes": ["By their coarse meshes of k-points, the list's energies can be several meV off.", "The lowest orders that were compared lie within 1 meV per magnetic atom of each other, so in this method the crystal would order only below about 10 K, if at all, unless other pairs of spins couple more strongly.", "The magnetic order is undecided, since the lowest states are too close to rank with confidence. One of them has a net moment of 2.0 μB per formula unit, and the values are for another. Spins are parallel out to 6.47 Å, and opposed in all of the Ni–Ni pairs at 7.18 Å and in all at 7.29 Å. The spins form alternating (001) layers, 6.4 Å apart.", "This is the lowest state found from seven collinear starts. The list's distances and energies, per Ni, are from rougher runs with fewer k-points, on the structure relaxed from parallel spins. With the full k-points, and relaxed only where that promised a gain, this state lies 0.3 meV per Ni below parallel spins. Relaxing this order promised next to no gain, so its structure is the one to which the parallel start relaxed. The gap depends on the order: in r²SCAN+U and on the same k-points, another state, with a net moment of 2.0 μB per formula unit, has a gap that is 0.13 eV narrower. The list leaves out further states, from +0.1 up.", "The electrons with a U may settle in several states, and this is the lowest that a search found in this cell."]}}